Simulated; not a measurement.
{"series": "XPS lines: Impurities in place of the oxide's cation at interface 1, in a stack of monoclinic HfO₂(010) between TiN(001) electrodes with 3.7 more O per nm², by the element", "what_changes": "the element. The atom with the hole differs too, as each member says", "about": "These values are gathered from the members' own records, and the series may have further members that aren't given here. A pair of members is compared in the methods that have both. The methods disagree on it if two put it in opposite orders, each by more than any stated margin, and it's otherwise too close to tell if one is within that margin. Signs are counted likewise. A percentage is null where the mean size is within the margin. Agreement between methods doesn't show that they're right.", "quantities": [{"quantity": "the change that the defect makes in an atom's O 1s binding energy, in eV", "methods_and_checks": ["XPS binding energies by ΔSCF in VASP 6.6.1, with plane waves to 420 eV and PAW potentials, in the meta-GGA r²SCAN, the meta-GGA LAK and the GGA PBEsol, each self-consistent. A binding energy is the total energy with one core electron taken from one atom, less the ground state's, with the atoms held. The valence electrons relax about the hole. The hole is spherical and has no spin, and the other core electrons are frozen, so there are no multiplets, spin–orbit splittings, satellites or widths. The structures were relaxed beforehand in our DFT code's r²SCAN. The runs have the one k-point (¼, ¼, 0), 0.2 eV of Gaussian smearing and no spin. The electron goes to the Fermi level, so the cell stays neutral. The hole's periodic images are removed by this study's own model of a Gaussian charge between grounded plates, with the oxide's calculated optical permittivity. The metal's electrons screen the hole, partly on its own atom, whose gain is counted in the bands within about 1 eV of the Fermi level. Holes are made only in the metal and within about 5.5 Å of it, since in so small a cell a further one and its images can pull the oxide's conduction band down to the Fermi level. The defect has the lowest form that a search found near its site, from starts that were built by rule or proposed by learned potentials. It's named as it was built, and its bonds show what it became. Only a few of the added and near atoms have a hole. Most near ones were picked for a bond to an added atom or for the largest change of their potential in our DFT code, so they aren't typical. The Fermi level sets its charge. Its own images are removed by that model too, with the static permittivity and a charge that is fitted to the far atoms' levels. Each binding energy is calculated as a difference from the same line in a gas, and put on an absolute scale by the measured O 1s at 539.9 eV in H₂O (as given in Huang, J. Chem. Theory Comput., 20, 7990, 2024). A shift uses no measured value. Against measurements, this study's HSE06 values (r²SCAN's at metals) were off on average by 0.32 eV (28.4%) in 55 shifts of atoms at interfaces or defects (with the right sign in 50 of the 51 of 0.3 eV or more), 0.33 eV (12.1%) in 16 shifts between layers (with the right sign in 16 of the 16 of 0.3 eV or more) and 0.42 eV (42% of a typical shift of 1 eV) in 38 lines counted from another element's or from a metal's Fermi level. Our marks are 25% with nine right signs in ten for each of the first two groups, and 0.5 eV for the third. By those, the first misses. Without GeO₂'s values, whose miss led us to change Ge's PAW file, the first group was 0.29 eV (26.6%) off, and the first misses. 49 more measured values have no calculated one. A measured peak's assignment to a bonding is itself often inferred, and some were measured on another shell, as Ga's and Ge's 3d. Of the shifts in the first two groups, O's 12 were 0.50 eV (32.1%) off. As a test of the frozen core, HSE06's shifts between gas molecules were set against all-electron ΔSCF in PySCF: O 1s was, on average over 15 shifts, 0.02 eV (1%) off. Each value is one atom's, in one small model, and atoms of one bonding differ by a few tenths of an eV in a glass. The core is frozen but for the hole."], "members": [{"member": "Al in place of Hf (built at Hf131), 3.3 Å into the monoclinic HfO₂(010) from the electrode's outer plane at interface 1: O127, 2.9 Å from the defect's centre, with bonds to one Hf and one Ti", "r²SCAN": -0.68, "LAK": -0.71, "PBEsol": -0.64}, {"member": "Al in place of Hf (built at Hf131), 3.3 Å into the monoclinic HfO₂(010) from the electrode's outer plane at interface 1: O139, bonded to the added Al, with bonds to two Hf and one Al", "r²SCAN": -0.05, "LAK": -0.06, "PBEsol": -0.04}, {"member": "La in place of Hf (built at Hf131), 2.8 Å into the monoclinic HfO₂(010) from the electrode's outer plane at interface 1: O139, bonded to the added La, with bonds to two Hf and one La", "r²SCAN": -0.5, "LAK": -0.51, "PBEsol": -0.46}, {"member": "Mg in place of Hf (built at Hf131), 3.2 Å into the monoclinic HfO₂(010) from the electrode's outer plane at interface 1: O121, bonded to the added Mg, with bonds to one Mg and one Ti", "r²SCAN": -0.57, "LAK": -0.56, "PBEsol": -0.51}, {"member": "Mg in place of Hf (built at Hf131), 3.2 Å into the monoclinic HfO₂(010) from the electrode's outer plane at interface 1: O139, bonded to the added Mg, with bonds to two Hf and one Mg", "r²SCAN": -0.48, "LAK": -0.48, "PBEsol": -0.45}, {"member": "Nb in place of Hf (built at Hf131), 2.9 Å into the monoclinic HfO₂(010) from the electrode's outer plane at interface 1: O121, bonded to the added Nb, with bonds to one Nb and one Ti", "r²SCAN": 0.47, "LAK": 0.49, "PBEsol": 0.45}, {"member": "Nb in place of Hf (built at Hf131), 2.9 Å into the monoclinic HfO₂(010) from the electrode's outer plane at interface 1: O139, bonded to the added Nb, with bonds to two Hf and one Nb", "r²SCAN": -0.01, "LAK": -0.05, "PBEsol": 0.0}, {"member": "Si in place of Hf (built at Hf131), 3.6 Å into the monoclinic HfO₂(010) from the electrode's outer plane at interface 1: O143, bonded to the added Si, with bonds to three Hf and one Si", "note": "With the defect, 4 bonds beyond the defect's own atoms have formed or broken, so the changes include a rearrangement of the stack.", "r²SCAN": 1.01, "LAK": 1.05, "PBEsol": 0.95}, {"member": "Si in place of Hf (built at Hf131), 3.6 Å into the monoclinic HfO₂(010) from the electrode's outer plane at interface 1: O147, bonded to the added Si, with bonds to three Hf and one Si", "note": "With the defect, 4 bonds beyond the defect's own atoms have formed or broken, so the changes include a rearrangement of the stack.", "r²SCAN": 0.82, "LAK": 0.88, "PBEsol": 0.76}, {"member": "Ti in place of Hf (built at Hf131), 3.2 Å into the monoclinic HfO₂(010) from the electrode's outer plane at interface 1: O127, bonded to the added Ti, with bonds to two Ti and one Hf", "r²SCAN": -0.56, "LAK": -0.57, "PBEsol": -0.54}, {"member": "Ti in place of Hf (built at Hf131), 3.2 Å into the monoclinic HfO₂(010) from the electrode's outer plane at interface 1: O143, bonded to the added Ti, with bonds to three Hf and one Ti", "r²SCAN": 0.06, "LAK": 0.05, "PBEsol": 0.06}], "agreement": {"margin": 0.1, "all methods": {"on_each_member's_sign": {"agree": 8, "disagree": 0, "too_close_to_tell": 3}, "on_each_pair's_order": {"agree": 45, "disagree": 0, "too_close_to_tell": 10}}, "LAK against r²SCAN": {"on_each_member's_sign": {"agree": 8, "disagree": 0, "too_close_to_tell": 3}, "on_each_pair's_order": {"agree": 47, "disagree": 0, "too_close_to_tell": 8}, "mean_difference": 0.00182, "mean_absolute_difference_as_percent_of_the_mean_size": 4.6, "mean_absolute_difference_in_changes_between_members_as_percent_of_their_mean_size": 4.9}, "PBEsol against r²SCAN": {"on_each_member's_sign": {"agree": 8, "disagree": 0, "too_close_to_tell": 3}, "on_each_pair's_order": {"agree": 45, "disagree": 0, "too_close_to_tell": 10}, "mean_difference": 0.00636, "mean_absolute_difference_as_percent_of_the_mean_size": 6.7, "mean_absolute_difference_in_changes_between_members_as_percent_of_their_mean_size": 6.7}}}]}